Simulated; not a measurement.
{"formula": "SrNb2O6", "space_group": "P2_1/c", "property": "surface energy and band edges", "of": {"face": "(1 0 -1)", "termination": "O (out of Nb2O), with O at 0.11 Å, O at 0.73 Å, O at 1.15 Å, 2 Nb (out of Nb2O) at 1.57 Å and O at 1.81 Å beneath it as cut"}, "method": {"name": "r²SCAN on a slab, with HSE06 for the band edges that are marked so", "program": "dft", "known_error": "In our tests on ten faces, ionisation energies were on average 0.4 eV off in HSE06 and 0.8 in r²SCAN, and up to 1.1 and 1.7 too low (MgO), and seven faces' affinities 0.3 and 0.4 eV off on average, and up to 0.9 and 1.2; the surface energy is untested."}, "notes": ["Those differ slightly, which adds to the error of any difference between the runs, and can by itself fail a check.", "The band edges are the crystal's own, and leave out the face's states in the gap.", "The cut isn't flat, but goes round some atoms.", "The cut breaks 13.3 Sr–O (2.54 to 2.69 Å) and 10.6 Nb–O (2.12 to 2.17 Å) bonds per nm², for the two new faces together.", "The slab is bare and stoichiometric. A learned potential (PET-OMat) chose its cut and starting positions, from which r²SCAN relaxed it, with its middle held. A reconstruction may have been missed.", "The remaining notes are on the crystal's structure and ground state.", "In a wide-gap oxide of Ti, V, Nb, Ta, Mo or W, the gap in r²SCAN is typically 0 to 15% below the measured edge of absorption, by our tests."], "caution": "Some of these results are doubtful; see the notes after them.", "values": {"surface_energy_J_per_m2": 1.04, "ionisation_energy_eV": 8.02, "electron_affinity_eV": 4.48, "ionisation_energy_hse06_eV": 8.8, "electron_affinity_hse06_eV": 4.26, "gap_at_face_eV": 3.17, "filled_surface_states_above_valence_top_eV": 0.36, "tensile_surface_stress_averaged_over_directions_N_per_m": 1.4, "outer_atoms_move_out_from_slab_middle_A": {"O": -1.68}}, "structure": {"cell": {"a": 7.717, "b": 5.601, "c": 11.046, "beta": 90.32}, "sites": [["Sr", "4e", 0.2499, 0.0352, 0.0391], ["Nb", "4e", 0.0122, 0.5258, 0.144], ["Nb", "4e", 0.4765, 0.0336, 0.3573], ["O", "4e", 0.0336, 0.7187, 0.9743], ["O", "4e", 0.0483, 0.6373, 0.712], ["O", "4e", 0.2486, 0.1408, 0.3711], ["O", "4e", 0.2508, 0.0328, 0.6462], ["O", "4e", 0.4491, 0.6421, 0.7129], ["O", "4e", 0.4668, 0.7195, 0.9743]], "relaxed_in": "r²SCAN", "starting_structure": "a measured one from the Crystallography Open Database", "slab": {"atoms": 108, "thickness_A": 19.0, "surface_cell": {"a": 5.6, "b": 13.44, "gamma": 90.0}}}, "ground_state": {"method": "r²SCAN", "program": "dft", "energy_above_hull_meV_per_atom": 0, "magnetic_order": "none"}, "notes_on_the_results": {"notes": ["Relaxing forms new Nb–O bonds of 2.03 Å in place of severed ones.", "It moves O atoms by up to 2.2 Å, so the values are of a face that has rearranged, and may no longer end as it was cut."]}, "run_times": {"this_property": ["The learned potential PET-OMat, first guess at the structure, which DFT may not use (36 atoms): 9 s on 4 vCPUs (Intel Xeon).", "The learned potential PET-OMat, screening and relaxations of candidate slabs, 4 runs: from 1.9 min (at most 128 atoms, 1 face) to 18 min (at most 128 atoms, 12 faces) on 16 vCPUs (AMD EPYC), summing to 29 min.", "r²SCAN relaxation in a fixed cell, 6 runs (cell with vacuum): from 21 s (36 atoms, 9 k-points, 8 steps) to 4.5 min (180 atoms, 6 k-points, 8 steps) on 16 vCPUs, summing to 9.3 min.", "r²SCAN single point, 4 runs: from 22 s (36 atoms, 32 k-points) to 2.4 min (108 atoms, 6 k-points, cell with vacuum) on 4 vCPUs, summing to 4.2 min.", "r²SCAN single point, 8 runs: from 10 s (36 atoms, 36 k-points) to 88 s (180 atoms, 6 k-points, cell with vacuum) on 16 vCPUs (AMD EPYC), summing to 4.4 min.", "r²SCAN single point with band energies, 3 runs (cell with vacuum): from 67 s (72 atoms, 12 k-points, bands at 29 k-points) to 4.2 min (180 atoms, 6 k-points, bands at 17 k-points) on 16 vCPUs (AMD EPYC), summing to 7.1 min.", "r²SCAN single point with band energies (36 atoms, 18 k-points, bands at 1 k-point): 15 s on 4 vCPUs (AMD EPYC).", "HSE06 single point (36 atoms, 18 k-points): 22 s on 16 vCPUs (AMD EPYC).", "HSE06 single point (108 atoms, 2 k-points, cell with vacuum): 80 min on 32 vCPUs (AMD EPYC).", "HSE06 single point, 2 runs (cell with vacuum): 5.9 min (36 atoms, 6 k-points) and 61 min (72 atoms, 3 k-points) on 16 vCPUs (AMD EPYC).", "Together these used 74 vCPU-hours.", "These runs were for 3 cuts of its faces together."]}}